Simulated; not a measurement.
{"formula": "Ca5As4P4", "space_group": "C2/m", "property": "band gap", "method": {"name": "HSE06, without phonons or spin–orbit coupling, but for the values that name the coupling", "program": "dft", "known_error": "In our tests on 150 semiconductors to which it gave 1 to 4 eV, HSE06 missed the measured gap by 0.3 eV on average, and was up to about 1 eV too narrow in ionic ones."}, "notes": ["HSE06's band edges were sought on its k-mesh, at points where the ground state's bands lie at or near their edges, and where its own levels pointed to a narrower gap. So a place that symmetry doesn't fix is usually taken from those bands, and is only rough.", "Coordinates of k are in the reciprocal axes of the conventional cell."], "structure": {"cell": {"a": 7.038, "b": 12.196, "c": 7.623, "beta": 108.37}, "sites": [["Ca", "2a", 0, 0, 0], ["Ca", "4g", 0, 0.3297, 0], ["Ca", "4h", 0, 0.1619, 0.5], ["As", "8j", 0.2349, 0.3439, 0.7406], ["P", "4i", 0.279, 0, 0.7402], ["P", "4i", 0.454, 0, 0.3394]], "relaxed_in": "r²SCAN", "starting_structure": "a calculated one, made by putting other elements into a structure from the Materials Project or the Crystallography Open Database and relaxing it with the learned potential PET-OMat"}, "values": {"band_gap_eV": 1.68, "gap_type": "indirect", "valence_top_at": "near k = (0.67, 0, −0.27)", "conduction_bottom_at": "near k = (0.67, 0, −0.53)", "least_direct_gap_eV": 1.72, "least_direct_gap_at": "near k = (0.67, 0, −0.4)", "band_gap_with_spin_orbit_eV": 1.68}, "ground_state": {"method": "r²SCAN", "program": "dft", "energy_above_hull_meV_per_atom": 0, "band_gap_eV": 1.27, "magnetic_order": "none"}, "notes_on_the_results": {"notes": ["At their nearest, the two edges' k-points lie 0.22 Å⁻¹ apart.", "Spin–orbit coupling doesn't change the gap in r²SCAN on this structure, and so is taken not to change HSE06's."]}, "run_times": {"this_property": ["HSE06 single point with band energies (13 atoms, 4×4×4 k-mesh, bands at 3 k-points): 53 s on 16 vCPUs (AMD EPYC).", "r²SCAN+SOC single point with band energies (13 atoms, 40 k-points, with a search for the band edges over many further k-points): 22 s on 16 vCPUs (AMD EPYC).", "Together these used 20 vCPU-minutes.", "Of these, the runs added for a study of the band edges with spin–orbit coupling (methods run: r²SCAN+SOC) used 5.9 vCPU-minutes.", "A calculation may also rest on runs that weren't added for it."]}}